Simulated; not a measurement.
{"formula": "Cr3C2", "space_group": "Pnma", "property": "relaxed structure and ground state", "method": {"name": "OFR2", "program": "VASP 6.6.1", "in_general": "The crystal is relaxed with density functional theory in VASP, a plane-wave PAW code, using OFR2, a meta-GGA functional that takes the density's Laplacian in place of the orbitals' kinetic energy, with spin. DFT starts from a learned potential's guess (PET-MAD or PET-OMat) where that lies near the starting structure, and from the starting structure too where the guess goes far. A few collinear magnetic orders are tried wherever a moment survives, and the relaxation keeps the starting symmetry unless such an order lowers it. All this is at 0 K, for perfectly ordered crystals, without zero-point energy, spin–orbit coupling, a Hubbard U or long-range dispersion forces. VASP gives the energies, forces and stresses, and our own optimiser moves the atoms and the cell, with the stress corrected for the finite cutoff. In our tests 14 of 17 magnets with up to four atoms gave a result, for 4 to 38 core-hours each, and most larger ones hadn't after three hours on 16 CPUs. Its stress missed its energy's slope by enough to move the volumes of elemental H, Mn and Fe by 4 to 5%, and its forces on Zr were noisy by up to 0.08 eV/Å. Two elements that it doesn't take here converged in it to energies that seem too low by over 0.1 eV per atom, and a compound could do the same.", "caveats": ["In our tests this functional took one or more elements, which it isn't run on, to energies that seem too low by over 0.1 eV per atom. A compound could do the same."]}, "structure": {"cell": {"a": 5.453, "b": 2.781, "c": 11.377}, "sites": [["Cr", "4c", 0.0125, 0.25, 0.0966], ["Cr", "4c", 0.1901, 0.25, 0.726], ["Cr", "4c", 0.3682, 0.25, 0.931], ["C", "4c", 0.0934, 0.25, 0.2963], ["C", "4c", 0.2398, 0.25, 0.5479]], "relaxed_in": "OFR2", "starting_structure": "a measured one from the Crystallography Open Database", "before_relaxation": {"space_group": "Pnma", "cell": {"a": 5.533, "b": 2.829, "c": 11.472}, "sites": [["Cr", "4c", 0.0163, 0.25, 0.0983], ["Cr", "4c", 0.1808, 0.25, 0.7265], ["Cr", "4c", 0.3691, 0.25, 0.9313], ["C", "4c", 0.0993, 0.25, 0.2939], ["C", "4c", 0.2404, 0.25, 0.5469]]}}, "values": {"volume_Å3_per_atom": 8.63, "density_g_per_cm3": 6.93, "formation_energy_eV_per_atom": -0.152, "band_gap_eV": 0.0, "magnetic_order": "none"}, "measured": ["Measured at an unlisted temperature: a = 5.533 Å, b = 2.829 Å and c = 11.472 Å (Acta Chemica Scandinavica, 1969; COD 9009906). The relaxed volume is 3.9% smaller. In the measured cell, the relaxed fractional coordinates put every atom within 0.06 Å of its measured place."], "notes_on_the_results": {"notes": ["Relaxed Cr₃C₂: space group Pnma, 20 atoms in the primitive cell, 8.63 Å³ per atom, 6.93 g/cm³", "Neighbours: Cr1 has 5 C at 2.02 to 2.59 Å and 11 Cr at 2.52 to 2.78 Å. Cr2 has 5 C (2 at 1.99, 1 at 2.04 and 2 at 2.09 Å) and 10 Cr at 2.50 to 2.78 Å. Cr3 has 5 C (2 at 2.01, 1 at 2.04 and 2 at 2.08 Å) and 9 Cr at 2.50 to 2.78 Å. C1 has 8 Cr at 1.99 to 2.59 Å. C2 has 7 Cr at 2.01 to 2.22 Å.", "Formation energy: −0.152 eV per atom, from antiferromagnetic bcc Cr (space group Im-3m) and graphite (space group P6_3/mmc).", "Magnetism: no moments. No lower state came from starting with parallel or opposed spins.", "Band gap (OFR2): none, so it is a metal. The density of states at the Fermi level, averaged over about 0.1 eV, is 0.69 per eV per atom."]}, "run_times": {"this_calculation": ["VASP, OFR2 single point, 3 runs (20 atoms, light settings): from 12 min (160 k-points) to 13 min (30 k-points, spin-polarised) on 4 vCPUs (AMD EPYC), summing to 38 min.", "VASP, OFR2 single point, 27 runs: from 6.1 min (20 atoms, 128 k-points, spin-polarised, light settings) to 49 min (40 atoms, 64 k-points, spin-polarised, light settings) on 16 vCPUs, summing to 7.1 h.", "VASP, OFR2 single point (40 atoms, 80 k-points, spin-polarised, light settings): 24 min on 32 vCPUs (Intel Xeon).", "The learned potential PET-OMat, finite-difference Hessian to precondition DFT's relaxation, 3 runs (20 atoms): 10 to 15 s each on 4 vCPUs, summing to 36 s.", "VASP, OFR2 relaxation, 3 runs (20 atoms): from 18 min (112 k-points, 5 steps) to 2.0 h (96 k-points, spin-polarised, 9 steps) on 16 vCPUs, summing to 3.3 h.", "VASP, OFR2 single point with band energies (20 atoms, 252 k-points, bands at 150 k-points): 15 min on 16 vCPUs (AMD EPYC).", "Together these used 186 vCPU-hours."]}}